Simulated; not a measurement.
{"formula": "Sc3Ni2Zn3", "space_group": "P-62m", "property": "surface energy and work function", "of": {"face": "(1 1 -2 1)", "terminations": ["Zn, with 2 Ni at 1.10 Å beneath it as cut", "Sc, with 2 Zn at 0.24 Å beneath it as cut"]}, "method": {"name": "r²SCAN on a slab", "program": "dft", "known_error": "In our r²SCAN tests, work functions were 0.2 eV too low on average and up to 0.7 (37 faces of 16 crystals), and five elements' mean surface energies within 21% of measurement; compounds' are untested."}, "notes": ["The slab has no spin, so any moment that Ni would take up at the face is left out.", "The surface stress is rough: in our test on one face of a metal, it went from 0.8 to 1.9 N/m with the mesh and the thickness.", "The cut breaks 19.8 Sc–Zn (2.91 to 2.95 Å), 12.6 Sc–Sc (3.35 to 3.51 Å), 10.8 Sc–Ni (2.63 Å) and 7.2 Ni–Zn (2.66 Å) bonds per nm², for the two new faces together.", "The slab's two sides differ, so its energy and stress are their means, and any pair of numbers is in the order of the terminations.", "The slab is bare and stoichiometric. A learned potential (PET-OMat) chose its cut and starting positions, from which r²SCAN relaxed it, with its middle held. A reconstruction may have been missed, and no other thickness was tried."], "caution": "Some of these results are doubtful; see the notes after them.", "structure": {"cell": {"a": 6.737, "c": 3.35}, "sites": [["Sc", "3f", 0.4157, 0, 0], ["Ni", "2d", "1/3", "2/3", 0.5], ["Zn", "3g", 0.7686, 0, 0.5]], "relaxed_in": "r²SCAN", "starting_structure": "a calculated one from the Alexandria database", "slab": {"atoms": 40, "thickness_A": 11.9, "surface_cell": {"a": 7.52, "b": 7.52, "gamma": 101.7}}}, "values": {"mean_surface_energy_J_per_m2": 1.38, "work_function_eV": [3.73, 3.36], "mean_tensile_surface_stress_averaged_over_directions_N_per_m": 0.3, "outer_atoms_move_out_from_slab_middle_A": [{"Zn": -2.02}, {"Sc": -0.02}]}, "ground_state": {"method": "r²SCAN", "program": "dft", "energy_above_hull_meV_per_atom": 45, "magnetic_order": "none"}, "notes_on_the_results": {"notes": ["Relaxing forms new Zn–Zn bonds of 2.44 Å.", "It moves Zn atoms by up to 2.0 Å, so the values are of a face that has rearranged, and may no longer end as it was cut.", "Another cut of this face gives 1.36 J/m², as the mean of its two sides."]}, "run_times": {"this_property": ["The learned potential PET-OMat, first guess at the structure, which DFT may not use (8 atoms): 8 s on 4 vCPUs (Intel Xeon).", "The learned potential PET-OMat, screening and relaxations of candidate slabs, 3 runs (at most 112 atoms): from 72 s (1 face) to 4.1 min (9 faces) on 16 vCPUs (AMD EPYC), summing to 6.7 min.", "r²SCAN relaxation in a fixed cell, 5 runs (cell with vacuum): from 46 s (40 atoms, 25 k-points, 5 steps) to 1.9 min (48 atoms, 33 k-points, 4 steps) on 16 vCPUs, summing to 6.5 min.", "r²SCAN relaxation in a fixed cell (24 atoms, 66 k-points, cell with vacuum, 4 steps): 5 s on one H100 GPU.", "r²SCAN single point, 7 runs: from 48 s (40 atoms, 64 k-points, cell with vacuum) to 2.7 min (48 atoms, 85 k-points, cell with vacuum) on 16 vCPUs, summing to 9.7 min.", "r²SCAN single point, 3 runs (8 atoms): from 62 s (1,700 k-points) to 2.3 min (1,836 k-points) on 4 vCPUs (Intel Xeon), summing to 5.2 min.", "Together these used 6.5 vCPU-hours and 5 s of an H100.", "These runs were for 6 cuts of its faces together."]}}